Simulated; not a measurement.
{"formula": "Sc5NiPd2", "space_group": "Pbam", "property": "relaxed structure and formation energy", "method": {"name": "r²SCAN", "program": "dft", "known_error": "On alloys and other crystals with few anions or none in our tests, it missed measured formation enthalpies by 0.05 eV per atom and volumes by 1.5% on average. Its competing phases and elements may have used any of our builds. Put on one zero, their energies agreed within 0.13 meV per atom in nine of ten, but about one magnetic run in fifty ended in another state."}, "notes": ["A learned potential took the relaxation's first steps, and DFT finished it. No distortion of lower symmetry was looked for, except any that an order of spins or orbitals brings, so the crystal may be unstable against one.", "The hull is built from a list of measured and predicted phases of these elements, in the same method. Most of those were relaxed by a learned potential and then loosely by DFT, which in a few left the potential's cell as it was.", "In our tests the cohesive energies of 22 transition metals missed by 0.4 eV per atom on average, and a compound carries its elements' errors in proportion.", "The states at the Fermi level are averaged over about 0.1 eV.", "A label such as Sc1 counts that element's sites, in the structure's order.", "The formation energy is relative to hcp Sc (ferromagnetic in r²SCAN, unlike the real metal; the moments lower that metal by about 40 meV per Sc atom), ferromagnetic fcc Ni and fcc Pd (ferromagnetic in r²SCAN, unlike the real metal; the moments lower that metal by about 10 meV per Pd atom).", "Our list of phases has no other structure of this formula, so none was compared."], "values": {"formation_energy_eV_per_atom": -0.563, "energy_above_hull_meV_per_atom": 50, "cohesive_energy_eV_per_atom": 4.69, "band_gap_eV": 0.0, "states_at_fermi_level_per_eV_per_atom": 0.83, "unenhanced_sommerfeld_coefficient_mJ_per_K2_per_mol_of_atoms": 1.95, "density_g_per_cm3": 5.39, "volume_Å3_per_atom": 19.11, "magnetic_order": "none", "dimensions_of_bonding": 3, "is_polar": false, "nearest_neighbours_Å": {"Sc–Ni": 2.48, "Sc–Pd": 2.69}, "neighbours": {"Sc1": "4 Pd at 2.83 Å, 2 Ni at 3.10 Å and 8 Sc (2 at 3.16, 4 at 3.23 and 2 at 3.26 Å)", "Sc2": "1 Ni at 2.48 Å, 4 Pd (2 at 2.85 and 2 at 3.16 Å) and 8 Sc at 3.16 to 3.27 Å", "Sc3": "3 Pd (1 at 2.69, 1 at 2.83 and 1 at 2.98 Å), 2 Ni at 2.73 Å and 7 Sc at 3.02 to 3.27 Å", "Ni": "8 Sc (2 at 2.48, 4 at 2.73 and 2 at 3.10 Å) [distorted cube]", "Pd": "9 Sc at 2.69 to 3.16 Å"}, "shortest_distances_of_other_pairs_Å": {"Pd–Pd": 3.36, "Ni–Pd": 3.71}, "lowest_mixture_of_other_formulas": [{"formula": "Sc2Pd", "space_group": "Fd-3m", "share_of_atoms": 0.75, "formation_energy_eV_per_atom": -0.662, "structure_is_from": "the Materials Project"}, {"formula": "ScNi", "space_group": "Pm-3m", "share_of_atoms": 0.25, "formation_energy_eV_per_atom": -0.466, "structure_is_from": "the Materials Project"}], "energy_above_that_mixture_meV_per_atom": 50}, "structure": {"cell": {"a": 6.196, "b": 10.843, "c": 4.55}, "sites": [["Sc", "2a", 0, 0, 0], ["Sc", "4g", 0.1499, 0.2882, 0], ["Sc", "4h", 0.1731, 0.5979, 0.5], ["Ni", "2c", 0, 0.5, 0], ["Pd", "4h", 0.0991, 0.8559, 0.5]], "relaxed_in": "r²SCAN", "before_relaxation": {"source": "a calculated one from the Alexandria database", "space_group": "Pbam", "cell": {"a": 6.161, "b": 10.931, "c": 4.6}, "sites": [["Sc", "2a", 0, 0, 0], ["Sc", "4g", 0.1499, 0.2857, 0], ["Sc", "4h", 0.1709, 0.5999, 0.5], ["Ni", "2c", 0, 0.5, 0], ["Pd", "4h", 0.1049, 0.8578, 0.5]]}}, "notes_on_the_results": {"notes": ["No lower state came from starting with parallel or opposed spins."]}, "run_times": {"relaxation_and_ground_state": ["The learned potential PET-OMat, first guess at the structure, which DFT may not use (16 atoms): 14 s on 4 vCPUs (AMD EPYC).", "r²SCAN single point, 2 runs (16 atoms): 28 s (120 k-points, light settings) and 45 s (36 k-points, spin-polarised) on 4 vCPUs (Intel Xeon).", "r²SCAN single point, 11 runs (16 atoms): from 8 s (288 k-points) to 30 s (120 k-points, spin-polarised, light settings) on 16 vCPUs, summing to 3.1 min.", "r²SCAN relaxation (16 atoms, 126 k-points, 4 steps): 8 s on 16 vCPUs (AMD EPYC).", "r²SCAN single point with band energies (16 atoms, 150 k-points, bands at 165 k-points): 29 s on 16 vCPUs (Intel Xeon).", "Together these used 65 vCPU-minutes."]}}